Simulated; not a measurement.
{"formula": "La6Bi2Te3S", "space_group": "C2/m", "property": "relaxed structure and formation energy", "method": {"name": "r²SCAN+rVV10", "program": "dft"}, "notes": ["A learned potential took the relaxation's first steps, and DFT finished it. No distortion of lower symmetry was looked for, except any that an order of spins or orbitals brings, so the crystal may be unstable against one.", "The values with spin–orbit coupling rest on a further run, with no atom moved. All the others leave it out.", "The hull is built from a list of measured and predicted phases of these elements, in the same method. Most of those were relaxed by a learned potential and then loosely by DFT, which in a few left the potential's cell as it was.", "Without spin–orbit coupling, which lowers free atoms of Tl, Pb, Bi and Po, the cohesive energy is too high.", "The states at the Fermi level are averaged over about 0.1 eV.", "A label such as La1 counts that element's sites, in the structure's order.", "The formation energy is relative to double hcp La, rhombohedral Bi, trigonal Te and orthorhombic S₈.", "Our list of phases has no other structure of this formula, so none was compared."], "values": {"formation_energy_eV_per_atom": -1.75, "energy_above_hull_meV_per_atom": 33, "cohesive_energy_eV_per_atom": 5.17, "band_gap_eV": 0.0, "states_at_fermi_level_per_eV_per_atom": 0.33, "unenhanced_sommerfeld_coefficient_mJ_per_K2_per_mol_of_atoms": 0.78, "density_g_per_cm3": 6.94, "volume_Å3_per_atom": 33.22, "magnetic_order": "none", "formation_energy_with_spin_orbit_eV_per_atom": -1.743, "band_gap_with_spin_orbit_eV": 0.0, "states_at_fermi_level_with_spin_orbit_per_eV_per_atom": 0.33, "dimensions_of_bonding": 3, "is_polar": false, "nearest_neighbours_Å": {"La–S": 2.92, "La–Te": 3.2, "La–Bi": 3.22}, "neighbours": {"La1": "1 S at 2.92 Å, 3 Te (2 at 3.23 and 1 at 3.40 Å) and 2 Bi at 3.23 Å [LaSTe₃, with angles of 82, 89, 97 and 180°]", "La2": "3 Te (1 at 3.20 and 2 at 3.22 Å) and 3 Bi (2 at 3.22 and 1 at 3.25 Å)", "La3": "2 S at 3.02 Å, 1 Bi at 3.25 Å, 3 Te (1 at 3.30 and 2 at 3.42 Å) and 1 La at 4.00 Å", "Bi": "6 La (2 at 3.22, 2 at 3.23 and 2 at 3.25 Å) [octahedron, angles 82 to 94°]", "Te1": "6 La (2 at 3.20 and 4 at 3.42 Å) [TeLa₆ octahedron, angles 83 to 97°]", "Te2": "6 La at 3.22 to 3.40 Å [TeLa₆ octahedron, angles 79 to 98°]", "S": "6 La (2 at 2.92 and 4 at 3.02 Å) [SLa₆ octahedron, angles 83 to 97°]"}, "lowest_mixture_of_other_formulas": [{"formula": "La2BiTe", "space_group": "I4_1/amd", "share_of_atoms": 0.667, "formation_energy_eV_per_atom": -1.598, "structure_is_from": "Alexandria"}, {"formula": "LaS", "space_group": "Fm-3m", "share_of_atoms": 0.167, "formation_energy_eV_per_atom": -2.466, "structure_is_from": "the Materials Project"}, {"formula": "LaTe", "space_group": "Fm-3m", "share_of_atoms": 0.167, "formation_energy_eV_per_atom": -1.842, "structure_is_from": "the Materials Project"}], "energy_above_that_mixture_meV_per_atom": 33}, "structure": {"cell": {"a": 19.864, "b": 4.525, "c": 9.126, "beta": 103.62}, "sites": [["La", "4i", 0.1515, 0, 0.5756], ["La", "4i", 0.166, 0, 0.0841], ["La", "4i", 0.4976, 0, 0.7177], ["Bi", "4i", 0.3345, 0, 0.1667], ["Te", "2a", 0, 0, 0], ["Te", "4i", 0.3276, 0, 0.6619], ["S", "2c", 0, 0, 0.5]], "relaxed_in": "r²SCAN+rVV10", "before_relaxation": {"source": "a calculated one from the Alexandria database", "space_group": "C2/m", "cell": {"a": 19.938, "b": 4.539, "c": 9.168, "beta": 103.48}, "sites": [["La", "4i", 0.1512, 0, 0.5744], ["La", "4i", 0.1655, 0, 0.0847], ["La", "4i", 0.4975, 0, 0.7179], ["Bi", "4i", 0.3345, 0, 0.1671], ["Te", "2a", 0, 0, 0], ["Te", "4i", 0.3276, 0, 0.6623], ["S", "2c", 0, 0, 0.5]]}}, "notes_on_the_results": {"notes": ["Through its 3 Te and 1 S, La1 shares edges with 5 La, and corners with 10 La (La–S/Te–La 89 to 180°). Through its 3 Te, La2 shares edges with 3 La, and corners with 9 La (La–Te–La 89 to 180°). Through its 3 Te and 2 S, La3 shares edges with 8 La, and corners with 9 La (La–S/Te–La 91 to 180°). That count leaves out Bi.", "No lower state came from starting with parallel or opposed spins."], "on_the_method": {"known_error": "On compounds with a large volume per atom in our tests, it missed measured formation enthalpies by 0.06 eV per atom and volumes by 1.7% on average. Its competing phases and elements may have used any of our builds. Put on one zero, their energies agreed within 0.13 meV per atom in nine of ten, but about one magnetic run in fifty ended in another state."}}, "run_times": {"relaxation_and_ground_state": ["The learned potential PET-MAD, first guess at the structure, which DFT may not use (12 atoms): 11 s on 4 vCPUs (AMD EPYC).", "r²SCAN+rVV10 single point (12 atoms, 24 k-points, spin-polarised): 30 s on 4 vCPUs (AMD EPYC).", "r²SCAN+rVV10 single point, 11 runs: from 9 s (12 atoms, 96 k-points, light settings) to 27 s (24 atoms, 48 k-points, spin-polarised, light settings) on 16 vCPUs (AMD EPYC), summing to 3.2 min.", "r²SCAN+rVV10 relaxation (12 atoms, 96 k-points, 6 steps): 24 s on 16 vCPUs (AMD EPYC).", "r²SCAN+rVV10 single point with band energies (12 atoms, 135 k-points, bands at 196 k-points): 26 s on 16 vCPUs (AMD EPYC).", "r²SCAN+rVV10 single point with density of states (12 atoms, 80 k-points, 640-point k-mesh for the density of states): 29 s on 16 vCPUs (AMD EPYC).", "r²SCAN+rVV10+SOC single point with density of states (12 atoms, 80 k-points, 640-point k-mesh for the density of states): 2.1 min on 16 vCPUs (AMD EPYC).", "Together these used 1.8 vCPU-hours."]}}